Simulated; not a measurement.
{"formula": "Cr3(PO4)2", "space_group": "P2_1/c", "property": "vacancy", "of": {"defect": "O vacancy", "site": ["O", "4e", 0.2171, 0.6696, 0.817], "charge": 0}, "method": {"name": "r²SCAN+U (U = 1 eV on Cr) supercell, relaxed in a fixed cell", "program": "dft", "known_error": ""}, "notes": ["It is in an antiferromagnetic supercell of 104 atoms that repeats every 11.5 Å.", "With a U, the energy of elemental O has a shift that is fitted to measured formation enthalpies.", "In the compound the chemical potential of O is at most its element's, and wherever it is lower, the vacancy costs less by as much.", "Only the neutral defect was calculated, though in a crystal with a gap a charged one may cost less.", "An element's sites are numbered in the order in which the structure lists them.", "The remaining notes are on the crystal's structure and ground state.", "In our tests on oxides, the gap in r²SCAN with a U missed measured ones by 0.5 eV on average, and was about as often too wide as too narrow.", "r²SCAN+U can choose the wrong magnetic order, or give one to a crystal that really has none."], "caution": "Some of these results are doubtful; see the notes after them.", "structure": {"cell": {"a": 4.97, "b": 9.514, "c": 8.099, "beta": 126.84}, "sites": [["Cr", "2a", 0, 0, 0], ["Cr", "4e", 0.2042, 0.1217, 0.6505], ["P", "4e", 0.3421, 0.6814, 0.3496], ["O", "4e", 0.0971, 0.5842, 0.1629], ["O", "4e", 0.2171, 0.6696, 0.817], ["O", "4e", 0.3124, 0.1768, 0.1141], ["O", "4e", 0.3835, 0.6154, 0.5397]], "relaxed_in": "r²SCAN+U (U = 1 eV on Cr)", "starting_structure": "a calculated one from the Materials Project"}, "values": {"formation_energy_with_its_atom_put_in_its_element_eV": 4.39, "element_as": "O₂'s fitted energy", "change_of_net_moment_muB": 0.0}, "ground_state": {"method": "r²SCAN+U", "program": "dft", "energy_above_hull_meV_per_atom": 41, "magnetic_order": "antiferromagnetic"}, "notes_on_the_results": {"notes": ["Of the sites that DFT relaxed, the cheapest is O2.", "Relaxing moves the nearest atom, P, by 0.14 Å inwards.", "The crystal's gap in r²SCAN+U is 2.10 eV, and the vacancy leaves no level deep in it, and no free electrons or holes. Its filled levels lie in the valence band or near it, so any electrons that it frees lie that low, which doesn't rule out a deep donor.", "Taken as a simple anion's, the vacancy frees two electrons. A U can hold them on single atoms, so relaxations were started with them on chosen atoms, and with none chosen. In the lowest, no single atom with a U takes up much of them. Every start ended in that state. Other placements may be lower.", "A learned potential (PET-OMat) gave DFT its first guesses, and found no other low minimum by pushing the atoms around this vacancy. Also relaxed: another O2, 0.01 eV higher (its largest move is P's 0.14 Å); O3, 0.46 eV higher (its largest move is O's 0.83 Å and its shortest new contact is Cr–O at 2.00 Å); another O3, 0.48 eV higher (its largest move is O's 0.82 Å and its shortest new contact is Cr–O at 2.00 Å); O4, 0.74 eV higher; another O4 from its first guess, 0.74 eV higher; O1, 0.77 eV higher; another O1, 0.78 eV higher; another O4 from a pushed guess, 0.78 eV higher.", "The remaining notes are on the crystal's structure and ground state.", "The crystal's relaxation moved far from the starting structure."]}, "run_times": {"this_property": ["The learned potential PET-OMat, relaxations of a supercell with a vacancy (103 atoms, 8 defect positions): 2.7 min on 16 vCPUs (Intel Xeon).", "r²SCAN+U relaxation in a fixed cell, 28 runs (4 k-points, spin-polarised): from 63 s (104 atoms, 5 steps) to 2.5 min (103 atoms, 11 steps) on 16 vCPUs, summing to 49 min.", "r²SCAN+U single point, 4 runs (spin-polarised): from 15 s (52 atoms, 8 k-points) to 2.5 min (103 atoms, 16 k-points) on 16 vCPUs (AMD EPYC), summing to 5.5 min.", "Together these used 15 vCPU-hours.", "Its runs, timed or not, include those on the perfect crystal, but not any shared ones behind its element's energy."]}}